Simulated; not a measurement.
{"material": "amorphous SiO₂/largely crystalline HfO₂ with an oxide layer of 75% Zr and 25% Pm", "family": "dipole layers between amorphous silica and largely crystalline hafnia", "design": {"dopant": "Zr", "codopant": "Pm", "share": 25}, "added_cations_1e14_per_cm2": {"Pm": 1.81, "Zr": 5.44}, "method": "Learned potentials made this structure. NEP89 quenched the two films, and PET-MAD relaxed them, and then, with every mass set to 25 u, melted the middle of the stack at 5000 K, held it at 3200 K for 4.5 ps, cooled it to 1400 K in 9 ps and then to 100 K, and relaxed it. r²SCAN in our DFT code at 500 eV (PAW, Γ point, dipole correction) then relaxed it for up to 12 steps, towards 0.12 eV/Å. Atoms tagged 0 stayed where the potentials put them, and those tagged 2 moved as one body. The undoped stacks' and crystalline oxides' values were calculated beforehand in our DFT code, with the same PAW files. A threshold shift is the vacuum step of a blank, which is the same stack with a layer of HfO₂, less this stack's. The learned potential is poor for open 4f shells, so it melted La in place of Pm, and only the DFT relaxation tells the two apart. There Pm is trivalent, with its 4f electrons held in the core, so their levels are left out of the gap.", "check_against_measurements": "This method missed its check: for six elements, differences between mean shifts were 0.32 V off, where 0.25 was allowed and predicting no change gives 0.44. That supports a large change's direction, and not its size. The other quantities are unchecked. No measured shift was compared for Pm. No measured shift was compared for Zr.", "limits": "There is no silicon channel, gate metal or fixed charge, and the layer was put at the interface by hand. The potentials have no explicit long-range electrostatics. PET-MAD's energies favour large dipoles more than r²SCAN's do, so it probably exaggerates differences between layers. The slab's free faces can set its gap. The melt's height is fixed by an assumed volume for each oxide, which the added thickness mostly repeats.", "note": "This is one small glass. Its step scatters from glass to glass by 0.6 to 1.2 V, depending on the layer, so only the mean of many is a prediction. A state's shares are as our DFT code divides it among the atoms, and another division would give other shares.", "caution": "Some of these results are doubtful; see the notes after them.", "zero_of_the_shifts": "The blank only adds HfO₂ to HfO₂, which should shift nothing, yet its vacuum step lies 0.26 ± 0.05 V from that of the stack with no layer, for an unknown cause. So the zero of these shifts is unsure by about that much, and those from the blank were mostly more negative than the measured ones. This layer's mean shift is negative from the blank and positive from the stack with no layer, so the calculation doesn't show which way it moves a threshold.", "threshold_shift_of_all_cells_V": {"mean": -0.224, "standard_error": 0.069, "cells": 126, "mean_from_the_stack_with_no_layer": 0.037}, "r2SCAN": {"vacuum_step_hafnia_less_silica_eV": -1.603, "slab_gap_eV": 3.887, "highest_filled_state_shares": {"O": 0.94, "Si": 0.02, "Hf": 0.0, "Zr": 0.02, "Pm": 0.01}, "lowest_empty_state_shares": {"O": 0.34, "Si": 0.01, "Hf": 0.2, "Zr": 0.44, "Pm": 0.0}, "threshold_shift_V": 0.238, "largest_force_left_eV_per_angstrom": 0.137, "dopants": {"Pm": {"effective_coordination_number": 4.87, "oxygen_bond_angstrom": 2.362, "share_of_its_oxygens_on_Si": 0.58, "share_of_its_oxygens_on_Hf": 0.25}, "Zr": {"effective_coordination_number": 4.87, "oxygen_bond_angstrom": 2.08, "share_of_its_oxygens_on_Si": 0.36, "share_of_its_oxygens_on_Hf": 0.52}}, "Si_O_Si_bridges": 41, "oxygens_on_one_Si": 14, "O_O_bonds": 0}, "structure_from_the_learned_potentials": {"cell_angstrom": [10.5, 10.5, 29.0], "elements": "O O O O O Si Si O Si Si Si Si O O O O O O Si O O O Si O Si Si O Si Si O O O O O O Si O O O O Si O O O O Si Si Si O O O Si Si Si O O O O O O O Si O O O Si O O Si Si O O Hf O O O Hf Hf O O O O Hf O O Hf O O Hf O Hf O O O Hf O O O O O Hf Hf O O O O O O O Hf O O O O O O O Hf Hf Hf Hf O O O O O Hf O O Hf Hf O O Hf Hf O O Hf Hf O Hf Hf O O O O Zr Zr Pm Zr Pm O O O Zr O O O O O Zr Zr O O O O O", "tags": "00011101110100101100001110110011101000110001010010101100001001111000111112211211212111211122221112222112222221121112112221112222221211211211122111111111111111111111111", "positions_angstrom": [[0.65, 7.372, 8.523], [7.923, 1.244, 8.752], [8.606, 9.774, 5.739], [3.213, 7.88, 15.66], [2.774, 0.086, 11.089], [8.153, 6.441, 9.794], [7.054, 9.508, 6.182], [6.857, 6.032, 10.695], [8.132, 2.831, 9.134], [5.951, 5.763, 13.528], [3.577, 5.791, 7.114], [2.418, 8.684, 14.478], [9.646, 9.429, 8.047], [1.666, 3.479, 5.187], [8.895, 7.876, 10.037], [0.365, 2.667, 7.285], [1.498, 4.262, 10.251], [2.806, 6.348, 11.155], [6.63, 6.561, 6.917], [2.725, 1.775, 6.808], [2.504, 6.864, 6.515], [7.392, 6.573, 8.362], [3.353, 0.583, 12.542], [0.501, 1.267, 11.263], [6.035, 4.604, 10.847], [6.426, 0.661, 8.489], [5.791, 0.305, 9.946], [10.368, 4.179, 10.59], [10.016, 9.482, 6.478], [9.395, 3.806, 5.414], [9.56, 2.964, 9.876], [9.42, 5.434, 10.085], [6.971, 9.565, 12.327], [0.58, 0.2, 6.296], [7.532, 1.406, 11.568], [1.262, 1.297, 7.298], [8.175, 3.65, 7.727], [7.003, 2.709, 5.488], [6.882, 3.522, 9.978], [4.45, 4.51, 10.39], [0.353, 3.848, 6.138], [1.536, 0.612, 8.727], [5.041, 6.431, 7.206], [1.115, 9.418, 15.209], [3.737, 4.37, 6.368], [3.065, 6.325, 12.763], [5.783, 1.675, 5.797], [3.136, 2.977, 5.803], [10.401, 3.991, 12.21], [4.432, 2.27, 5.07], [2.109, 7.482, 13.403], [7.929, 3.869, 6.141], [2.92, 5.105, 10.109], [1.347, 0.29, 10.33], [6.676, 9.743, 7.754], [6.801, 7.912, 6.012], [5.627, 1.62, 7.432], [6.175, 0.134, 5.355], [9.073, 8.97, 14.924], [0.434, 5.36, 6.755], [0.163, 8.031, 6.062], [10.189, 8.486, 9.247], [0.491, 9.358, 10.352], [6.057, 4.516, 12.487], [4.636, 6.659, 13.149], [0.928, 6.899, 6.968], [2.892, 5.455, 8.545], [7.207, 5.324, 6.03], [6.287, 0.392, 11.534], [0.46, 5.087, 16.57], [4.943, 0.798, 12.353], [10.104, 3.809, 17.105], [10.191, 2.332, 18.558], [1.414, 0.082, 21.917], [10.159, 8.187, 23.927], [6.765, 9.205, 19.895], [6.665, 7.842, 18.235], [3.162, 1.499, 22.4], [9.927, 6.421, 16.288], [9.927, 1.004, 20.112], [6.663, 0.129, 23.872], [3.31, 10.454, 16.594], [10.16, 6.747, 22.404], [4.802, 3.95, 18.1], [4.81, 1.415, 18.376], [8.207, 5.203, 19.771], [4.91, 7.862, 22.113], [3.334, 9.221, 19.557], [1.506, 10.016, 19.806], [5.342, 9.424, 17.843], [4.911, 9.335, 23.502], [8.422, 5.333, 21.918], [3.161, 0.13, 23.873], [8.408, 7.859, 22.116], [3.029, 2.553, 18.831], [3.201, 1.17, 20.334], [6.411, 4.18, 20.105], [6.657, 8.188, 23.93], [4.911, 2.613, 22.11], [6.662, 5.378, 23.872], [4.911, 4.085, 23.501], [1.521, 5.359, 19.779], [0.366, 1.982, 14.727], [10.164, 5.378, 23.877], [3.161, 5.38, 23.875], [3.162, 8.189, 23.928], [8.422, 0.082, 21.918], [1.413, 5.332, 21.918], [10.163, 0.127, 23.875], [7.736, 5.79, 15.819], [1.083, 3.394, 19.415], [8.411, 2.61, 22.115], [3.086, 6.574, 20.273], [10.39, 8.902, 20.28], [1.232, 4.652, 15.22], [1.41, 7.86, 22.117], [8.132, 0.965, 14.353], [3.442, 8.564, 17.52], [3.16, 6.75, 22.402], [6.659, 6.749, 22.404], [1.411, 9.335, 23.503], [7.136, 1.88, 16.99], [6.71, 6.646, 20.147], [1.496, 1.015, 18.448], [4.916, 0.086, 21.917], [10.163, 2.938, 23.925], [8.412, 9.334, 23.502], [6.659, 2.939, 23.926], [1.414, 2.61, 22.113], [1.414, 4.084, 23.502], [8.733, 9.822, 19.984], [3.163, 2.938, 23.927], [4.778, 6.916, 18.152], [4.808, 5.438, 19.684], [6.66, 1.5, 22.402], [10.091, 5.989, 20.095], [1.546, 5.588, 17.705], [8.414, 4.084, 23.502], [5.057, 10.399, 19.78], [6.605, 1.314, 20.218], [6.461, 2.699, 18.749], [10.162, 1.497, 22.401], [4.912, 5.335, 21.916], [3.267, 4.128, 20.043], [7.083, 7.723, 16.229], [8.487, 3.27, 19.111], [5.255, 0.84, 16.265], [7.178, 8.846, 14.296], [3.763, 4.374, 15.846], [1.496, 0.902, 16.263], [9.266, 0.4, 12.442], [7.597, 5.784, 17.868], [5.857, 5.212, 15.084], [3.13, 9.896, 13.661], [10.064, 8.51, 16.582], [5.781, 9.894, 15.064], [2.824, 4.812, 13.301], [8.699, 8.878, 18.09], [4.67, 2.394, 15.359], [9.983, 0.978, 16.972], [1.285, 3.377, 13.489], [8.79, 2.216, 15.601], [2.41, 2.645, 16.854], [1.32, 8.884, 17.846], [2.628, 1.937, 13.085], [7.246, 6.748, 13.776], [8.426, 4.104, 15.074]]}, "structure_after_r2SCAN": {"cell_angstrom": [10.5, 10.5, 29.0], "elements": "O O O O O Si Si O Si Si Si Si O O O O O O Si O O O Si O Si Si O Si Si O O O O O O Si O O O O Si O O O O Si Si Si O O O Si Si Si O O O O O O O Si O O O Si O O Si Si O O Hf O O O Hf Hf O O O O Hf O O Hf O O Hf O Hf O O O Hf O O O O O Hf Hf O O O O O O O Hf O O O O O O O Hf Hf Hf Hf O O O O O Hf O O Hf Hf O O Hf Hf O O Hf Hf O Hf Hf O O O O Zr Zr Pm Zr Pm O O O Zr O O O O O Zr Zr O O O O O", "tags": "00011101110100101100001110110011101000110001010010101100001001111000111112211211212111211122221112222112222221121112112221112222221211211211122111111111111111111111111", "positions_angstrom": [[0.65, 7.372, 8.523], [7.923, 1.244, 8.752], [8.606, 9.774, 5.739], [3.038, 7.488, 15.383], [2.77, 0.044, 10.997], [8.164, 6.369, 9.763], [7.054, 9.508, 6.182], [6.89, 5.868, 10.658], [8.15, 2.801, 9.1], [5.733, 5.556, 13.39], [3.577, 5.791, 7.114], [2.275, 8.304, 14.203], [9.646, 9.429, 8.047], [1.666, 3.479, 5.187], [8.913, 7.804, 10.05], [0.365, 2.667, 7.285], [1.515, 4.017, 10.095], [2.68, 6.129, 11.041], [6.63, 6.561, 6.917], [2.725, 1.775, 6.808], [2.504, 6.864, 6.515], [7.392, 6.573, 8.362], [3.367, 0.273, 12.505], [0.564, 1.306, 11.39], [6.014, 4.466, 10.762], [6.426, 0.661, 8.489], [5.767, 0.309, 9.923], [10.385, 4.125, 10.443], [10.016, 9.482, 6.478], [9.395, 3.806, 5.414], [9.591, 2.875, 9.802], [9.452, 5.369, 9.905], [6.946, 9.306, 12.072], [0.58, 0.2, 6.296], [7.603, 1.192, 11.595], [1.262, 1.297, 7.298], [8.175, 3.65, 7.727], [7.003, 2.709, 5.488], [6.882, 3.375, 9.96], [4.449, 4.351, 10.248], [0.353, 3.848, 6.138], [1.536, 0.612, 8.727], [5.041, 6.431, 7.206], [1.0, 9.128, 14.854], [3.737, 4.37, 6.368], [2.879, 5.978, 12.634], [5.783, 1.675, 5.797], [3.136, 2.977, 5.803], [10.367, 4.031, 12.052], [4.432, 2.27, 5.07], [1.826, 7.066, 13.236], [7.929, 3.869, 6.141], [2.91, 4.909, 10.021], [1.321, 0.327, 10.335], [6.676, 9.743, 7.754], [6.801, 7.912, 6.012], [5.627, 1.62, 7.432], [6.175, 0.134, 5.355], [9.06, 8.592, 14.511], [0.434, 5.36, 6.755], [0.163, 8.031, 6.062], [10.167, 8.474, 9.246], [0.357, 9.448, 10.381], [5.911, 4.304, 12.376], [4.422, 6.427, 12.995], [0.928, 6.899, 6.968], [2.892, 5.455, 8.545], [7.207, 5.324, 6.03], [6.31, 0.234, 11.486], [0.272, 4.66, 16.179], [4.95, 0.56, 12.341], [9.866, 3.407, 16.702], [9.956, 1.946, 18.163], [1.157, -0.328, 21.534], [9.901, 7.777, 23.544], [6.538, 8.811, 19.547], [6.464, 7.472, 17.895], [2.904, 1.089, 22.018], [9.756, 5.995, 15.892], [9.728, 0.609, 19.724], [6.406, -0.281, 23.489], [3.112, 10.076, 16.267], [9.902, 6.337, 22.021], [4.571, 3.574, 17.696], [4.586, 1.033, 18.03], [7.979, 4.809, 19.408], [4.653, 7.452, 21.731], [3.097, 8.86, 19.222], [1.256, 9.657, 19.414], [5.135, 9.049, 17.507], [4.654, 8.925, 23.119], [8.164, 4.923, 21.535], [2.903, -0.28, 23.491], [8.15, 7.449, 21.733], [2.804, 2.171, 18.428], [2.929, 0.798, 19.947], [6.171, 3.793, 19.733], [6.4, 7.778, 23.547], [4.653, 2.203, 21.727], [6.405, 4.968, 23.49], [4.654, 3.675, 23.118], [1.281, 4.957, 19.391], [-0.079, 1.572, 14.193], [9.906, 4.968, 23.494], [2.904, 4.97, 23.492], [2.904, 7.779, 23.545], [8.164, -0.328, 21.535], [1.156, 4.922, 21.535], [9.906, -0.283, 23.492], [7.6, 5.447, 15.506], [0.853, 2.996, 19.006], [8.154, 2.2, 21.732], [2.837, 6.178, 19.873], [10.157, 8.527, 19.933], [1.047, 4.156, 14.858], [1.153, 7.45, 21.734], [7.824, 0.345, 14.207], [3.23, 8.17, 17.216], [2.902, 6.34, 22.02], [6.401, 6.339, 22.021], [1.154, 8.925, 23.12], [6.983, 1.39, 16.735], [6.479, 6.25, 19.787], [1.28, 0.637, 18.017], [4.658, -0.324, 21.534], [9.905, 2.528, 23.542], [8.154, 8.924, 23.12], [6.402, 2.529, 23.544], [1.156, 2.2, 21.73], [1.156, 3.674, 23.119], [8.511, 9.44, 19.615], [2.906, 2.528, 23.544], [4.586, 6.562, 17.81], [4.571, 5.042, 19.283], [6.403, 1.09, 22.019], [9.854, 5.603, 19.734], [1.335, 5.158, 17.325], [8.157, 3.674, 23.119], [4.83, 10.009, 19.424], [6.368, 0.924, 19.859], [6.231, 2.313, 18.396], [9.905, 1.087, 22.018], [4.655, 4.925, 21.533], [3.032, 3.734, 19.654], [7.094, 7.436, 15.949], [8.265, 2.891, 18.756], [5.105, 0.369, 15.965], [7.082, 8.609, 14.026], [3.628, 3.822, 15.396], [1.322, 0.538, 15.846], [9.284, 0.089, 12.407], [7.398, 5.429, 17.53], [5.604, 5.007, 14.93], [3.102, 9.388, 13.33], [9.855, 8.116, 16.238], [5.503, 9.377, 14.771], [2.757, 4.414, 13.071], [8.53, 8.549, 17.748], [4.706, 1.975, 15.063], [9.804, 0.632, 16.555], [1.094, 2.928, 13.129], [8.491, 1.802, 15.27], [2.243, 2.255, 16.424], [1.096, 8.477, 17.495], [2.566, 1.464, 13.306], [7.071, 6.477, 13.556], [8.051, 3.676, 14.776]]}, "notes_on_the_results": {"known_limit": "Where our DFT code holds a lanthanide's 4f shell in the core, it uses pslibrary's PAW files with an added f projector. That projector was set by agreement with VASP, so a repeat in VASP isn't wholly independent. "}, "run_times": ["melt and quench of 2 cells with the learned potential PET-MAD, 64 runs (167 atoms): 2,367 to 5,759 s each on 4 vCPUs (AMD EPYC, Intel Xeon).", "r²SCAN relaxation in our DFT code, 127 runs (167 atoms): 127 to 958 s each on 16 vCPUs (AMD EPYC, Intel Xeon).", "HSE06 single point in our DFT code, 4 runs (167 atoms): 510 to 1,216 s each on 16 vCPUs (AMD EPYC, Intel Xeon)."]}